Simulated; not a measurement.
{"material": "amorphous Si₉₂Mg₈ oxynitride with 17% N", "nominal_atomic_percent": {"Mg": 2.89, "N": 10.86, "O": 53.03, "Si": 33.22}, "how_its_cells_were_made": "The learned potential PET-MAD-S 1.6 cooled 6 melts of about 101 atoms (starting temperature 4100 to 4500 K) at 90 to 98 K/ps, with its pressure corrected to DFT's, to 45% of their starting temperature, and then to 300 K in a few ps. VASP, in r²SCAN+rVV10 without spin, then relaxed each glass's atoms and volume at 0 K. Springs kept the hot anions from pairing. So fast a quench leaves more disorder than a real glass has, and the composition may really crystallise or unmix.", "cell": "Number 2 of 6. One cell's values scatter about the glass's.", "atoms_in_the_cell": {"Mg": 3, "N": 12, "O": 55, "Si": 35}, "structure": {"method": "A learned potential's quench, last relaxed in r²SCAN+rVV10 by our DFT code.", "cubic_cell_side_angstrom": 11.29, "positions_angstrom": {"Mg": [[8.85, 0.74, 6.47], [10.13, 9.78, 7.32], [0.12, 9.36, 0.04]], "N": [[2.84, 7.7, 10.68], [11.1, 1.63, 0.83], [1.97, 1.0, 2.75], [5.59, 10.73, 3.1], [3.81, 5.19, 11.1], [0.74, 10.16, 6.71], [9.46, 7.99, 7.76], [5.6, 0.62, 6.91], [0.14, 10.2, 3.63], [0.74, 1.24, 5.14], [6.56, 8.82, 7.2], [0.1, 4.05, 5.64]], "O": [[4.69, 9.85, 5.51], [10.65, 4.14, 11.13], [9.38, 8.42, 3.83], [6.88, 7.42, 3.21], [8.51, 10.74, 3.04], [10.21, 1.95, 9.58], [10.12, 5.93, 9.41], [9.04, 5.95, 3.27], [8.06, 7.07, 5.57], [7.1, 6.55, 7.95], [2.45, 3.25, 4.52], [3.43, 2.38, 7.08], [3.52, 0.81, 4.91], [3.48, 4.74, 8.37], [5.33, 7.22, 0.93], [8.65, 0.52, 10.79], [4.72, 2.82, 0.95], [9.84, 10.72, 5.55], [7.57, 2.34, 6.22], [6.97, 5.19, 1.79], [11.08, 10.88, 10.34], [7.26, 9.8, 0.63], [4.73, 9.51, 11.18], [3.26, 4.46, 2.41], [7.36, 1.7, 8.74], [9.86, 9.32, 1.44], [8.01, 7.35, 0.91], [2.04, 9.76, 9.08], [5.32, 7.62, 9.54], [5.33, 0.62, 0.04], [2.2, 7.17, 8.06], [1.62, 6.21, 1.3], [0.3, 8.06, 9.71], [2.91, 9.88, 3.51], [6.67, 10.6, 9.6], [4.16, 2.41, 9.64], [4.56, 6.83, 7.14], [1.31, 5.56, 10.11], [5.65, 3.35, 7.71], [1.34, 10.53, 1.2], [1.43, 5.62, 3.87], [0.38, 3.73, 8.65], [3.18, 11.1, 7.39], [7.27, 10.66, 5.32], [7.62, 3.98, 4.01], [2.54, 5.42, 6.09], [1.16, 1.07, 8.42], [0.72, 3.81, 2.06], [9.3, 3.63, 1.95], [9.31, 8.49, 10.41], [10.36, 1.98, 7.05], [7.15, 1.49, 3.76], [2.63, 1.39, 0.12], [8.84, 11.01, 8.13], [9.52, 2.16, 4.7]], "Si": [[10.91, 2.52, 5.55], [2.41, 6.1, 11.14], [1.92, 8.17, 9.29], [2.13, 1.71, 4.29], [10.26, 0.86, 10.76], [11.27, 2.17, 8.4], [4.2, 1.74, 11.11], [8.26, 4.65, 2.68], [1.6, 10.57, 2.85], [4.12, 3.28, 8.26], [1.56, 4.56, 5.13], [6.49, 2.01, 7.43], [7.94, 0.28, 9.33], [4.06, 4.25, 1.06], [7.95, 2.55, 4.62], [4.31, 10.51, 4.07], [10.04, 7.55, 9.24], [7.07, 11.15, 3.71], [1.41, 0.98, 1.12], [1.67, 10.85, 7.89], [7.97, 7.65, 7.09], [10.72, 3.3, 1.2], [6.06, 10.22, 6.35], [1.71, 5.06, 2.43], [9.81, 9.77, 3.1], [0.13, 10.88, 5.31], [6.01, 10.47, 11.08], [6.7, 6.82, 1.7], [11.23, 4.81, 9.79], [3.17, 6.03, 7.41], [8.33, 7.22, 4.0], [8.54, 8.81, 0.51], [4.55, 7.93, 10.93], [5.76, 7.48, 8.0], [3.95, 0.92, 6.59]]}}, "density": {"method": "The volume that VASP's r²SCAN+rVV10 gave after the learned potential's quench.", "known_error": "It was 4% from the measured density (root mean square) in 45 oxide glasses and dense films.", "g_per_cm3": 2.43}, "thermal_conductivity": {"method": "Calculated by the harmonic theory of Allen and Feldman, in r²SCAN+rVV10 without spin, by our plane-wave PAW DFT code. That relaxed the cell's atoms again at its volume, to 0.003 eV/Å, and found its force constants by perturbation theory, at 500 eV and Γ. They were interpolated to 4×4×4 wavevectors, with the long-ranged forces of the Born charges. A mode's diffusivity sums its couplings to the others by the heat flux, and we gave that sum's delta function a Gaussian's standard deviation of 1.5 meV, which is four spacings of the lower half of the modes. The modes have Bose–Einstein statistics, and the structure is frozen at every temperature. Anharmonicity, the long free paths of sound waves, any electrons' heat and a film's interfaces are left out.", "known_error": "It usually reads low, and it failed its check on films. For about 55 bulk oxide glasses at room temperature, it gave a median 0.8 of the measured value, and 0.65 to 1.1 for eight in ten. About a quarter of those were measured as diffusivities, which we multiplied by our own heat capacities. For 19 oxide and nitride films the median was 0.8 too, but that range was 0.5 to 1.6, and it predicted the changes between one laboratory's films no better than assuming none. In–Zn and In–Ga–Zn oxides read 0.45 to 0.75, and no oxide of Hf or Zr could be checked. Other temperatures are nearly unchecked, and the cold values can be much lower still, as Si₃N₄'s was at 100 K.", "at_300_k_w_per_m_k": 0.957, "along_x_y_and_z_at_300_k_w_per_m_k": [0.99, 0.863, 1.02], "by_temperature_w_per_m_k": {"100 K": 0.426, "150 K": 0.626, "200 K": 0.771, "250 K": 0.877, "300 K": 0.957, "400 K": 1.07, "500 K": 1.13, "600 K": 1.18}}, "dielectric_response": {"method": "Perturbation theory in r²SCAN+rVV10 by our DFT code, on a shifted 2×2×2 mesh, with the ions' part from the harmonic modes at Γ. One soft mode can dominate that part in a cell.", "known_error": "These weren't themselves checked against measurements. In 356 oxide cells both constants were a median 2% above those of a method in VASP, whose static constant erred by about 25% against measured oxides. That one was 1.6 to 1.8 times too high for five of nine films with much La or Zr, and only 0.4 to 0.6 of the four highest measured constants, those of Nb₂O₅, SrTa₂O₆, LaLuO₃ and a bismuth borate.", "electronic_dielectric_constant": 2.48, "static_dielectric_constant": 4.9, "mean_born_charges_e": {"Mg": 1.95, "N": -1.93, "O": -1.7, "Si": 3.16}}, "run_times": ["r²SCAN+rVV10 relaxation, perturbation theory with a field and Allen–Feldman sums in our DFT code (105 atoms): 476 s on 16 vCPUs (AMD EPYC)."]}